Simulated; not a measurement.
{"formula": "AgCuZnSnTe4", "space_group": "I-4", "property": "point defect", "of": {"defect": "F on Te's site"}, "method": {"name": "r²SCAN+rVV10 supercell at one k-point, searched from several starting structures in PBEsol, corrected for its size, and set against HSE06's band edges", "program": "VASP 6.6.1, with our DFT code for the band edges and the permittivity, and pydefect 0.10.1 for the correction", "known_error": "Twenty donors' levels were 0.15 eV from measured ones on average, but the seven deeper than 0.1 eV were 0.4 off and the worst 1.4; formation energies were 0.5 eV off for Schottky and Frenkel pairs, nearly all in halides, and a like calculation of neutral oxygen vacancies was 0.8 eV off; those tests had no host whose gap r²SCAN closes."}, "notes": ["F₂ is taken as no richer than at 1000 K and 1 bar, and all else is at 0 K.", "Only the nearest neighbours are listed, so longer bonds may be left out.", "The remaining notes are on the crystal's structure and ground state.", "r²SCAN+rVV10 puts Cu's and Ag's filled d levels too high, so such a compound's gap is typically 0.6 to 1.1 eV too narrow, and can close."], "caution": "Some of these results are doubtful; see the notes after them.", "values": {"host_band_gap_eV": 0.44, "stable_charges": [1, -1], "further_charges_may_be_stable": true, "transition_levels": [{"charges": "+1/-1", "above_valence_band_eV": 0.14, "below_conduction_band_eV": 0.3}], "formation_energy_with_fermi_level_at_valence_band_top_eV": {"+1": 1.65, "-1": 1.93}, "formation_energy_with_fermi_level_in_mid_gap_eV": 1.71, "growth_for_these_energies": {"favours_the_defect": "most", "chemical_potentials_from_elements_at_0_K_eV": {"F": -3.39, "Te": 0.0}, "in_equilibrium_with": ["the phases into which the crystal would decompose, in its place", "elemental Te", "solid ZnTe from the Materials Project", "solid ZnF₂ from the Materials Project"]}}, "structure": {"cell": {"a": 6.198, "c": 12.423}, "sites": [["Ag", "2a", 0, 0, 0], ["Cu", "2b", 0, 0, 0.5], ["Zn", "2c", 0, 0.5, 0.25], ["Sn", "2d", 0, 0.5, 0.75], ["Te", "8g", 0.2263, 0.2468, 0.3807]], "relaxed_in": "r²SCAN+rVV10", "starting_structure": "a calculated one from the Open Quantum Materials Database"}, "ground_state": {"method": "r²SCAN+rVV10", "program": "our DFT code", "energy_above_hull_meV_per_atom": 26, "magnetic_order": "none"}, "notes_on_the_results": {"notes": ["Charges from +1 to −1 were calculated, in a supercell of 48 atoms whose images lie 11.6 Å apart. There, at one mean-value k-point, away from Γ, VASP relaxed twelve defect structures with PBEsol, and then, with r²SCAN+rVV10, the best at each charge that the defect held. A relaxation stops, often at its first step in the second functional, once it is predicted to gain under 4 meV more in the first or 8 meV in the second, and that gain is counted. One that runs out of steps may have up to 50 meV left. The size correction (after Kumagai and Oba) uses a static permittivity of 10.8 to 11.4 by axis, from our DFT code's perturbation theory with r²SCAN. That functional gives this crystal next to no gap, so the permittivity is a rough one, from a coarse k-mesh that avoids the points of high symmetry, and with the response to a field in HSE06.", "Aligned by the mean electrostatic potential, HSE06's valence-band top lies 0.34 eV below r²SCAN+rVV10's, and its conduction-band bottom 0.12 eV above r²SCAN+rVV10's, whose bands overlap by 0.03 eV with the supercell's settings. Since its bands meet or nearly do, r²SCAN+rVV10's edges needn't be the same states as HSE06's, so whatever rests on them is rough. Spin–orbit coupling is left out, and may narrow that gap by up to a few tenths of an eV. Unless it is said below, a deep level stays put while those edges move, so its depth changes by that edge's shift.", "The level (+1/−1) takes more than one electron at once, but there the charge 0 lies 0.08 eV higher by a hydrogen-like estimate, so near that a negative U isn't shown.", "At a charge of +1, it has 1 Sn at 1.96 Å, where Te had 1 Cu at 2.55 Å, 1 Zn at 2.66 Å, 1 Ag at 2.75 Å and 1 Sn at 2.80 Å (of which 1 Ag is now 3.52 Å away, 1 Cu is now 3.58 Å away and 1 Zn is now 3.75 Å away), and lies 1.0 Å off the site. At a charge of −1, it has 1 Zn at 1.92 Å, 1 Sn at 2.56 Å and 1 Ag at 2.63 Å, where Te had 1 Cu at 2.55 Å, 1 Zn at 2.66 Å, 1 Ag at 2.75 Å and 1 Sn at 2.80 Å (of which 1 Cu is now 3.83 Å away), and lies 0.9 Å off the site, and one Sn atom has moved 0.8 Å towards the defect's site.", "These energies put the crystal 26 meV per atom above its competing phases of other formulas, which is within the functional's error, so it is taken as level with them, which narrows the chemical potentials' range or fixes them."]}, "run_times": {"this_property": ["Our DFT code, r²SCAN single point, 2 runs (8 atoms): 9 s (36 k-points) and 49 s (432 k-points) on 4 vCPUs (Intel Xeon).", "Our DFT code, r²SCAN single point with band energies, 3 runs (8 atoms): from 30 s (75 k-points, bands at 4 k-points) to 54 s (200 k-points, bands at 143 k-points) on 4 vCPUs, summing to 1.9 min.", "Our DFT code, r²SCAN single point with band energies (8 atoms, 200 k-points, bands at 476 k-points): 4 s on one H100 GPU.", "Our DFT code, HSE06 single point with band energies, 2 runs (8 atoms, 75 k-points): 65 s (bands at 3 k-points) and 1.9 min (bands at 2 k-points) on 16 vCPUs (AMD EPYC).", "Our DFT code, HSE06 single point (8 atoms, 75 k-points): 60 s on 16 vCPUs (Intel Xeon 6975P-C).", "Our DFT code, r²SCAN DFPT permittivity and Born charges with their ground state, stopped by an error (8 atoms, 32 k-points): 11 s on 16 vCPUs (AMD EPYC).", "Our DFT code, HSE06 DFPT permittivity and Born charges with their ground state (8 atoms, 32 k-points): 26 min on 16 vCPUs (Intel Xeon 6975P-C).", "Our DFT code, r²SCAN DFPT Γ-point phonons with their ground state (8 atoms, 32 k-points): 63 min on 4 vCPUs (Intel Xeon 6975P-C).", "pydefect, finite-size charge corrections, 10 runs: 2 to 3 s each on 4 vCPUs (AMD EPYC), summing to 28 s.", "Its runs, timed or not, include those on the perfect crystal, and any on an element, but not those behind its hull of competing phases."]}}